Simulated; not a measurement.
{"material": "amorphous SiO₂/largely crystalline HfO₂ with an oxide layer of Lu", "family": "dipole layers between amorphous silica and largely crystalline hafnia", "design": {"dopant": "Lu", "codopant": null, "share": 50}, "added_cations_1e14_per_cm2": {"Lu": 7.26}, "method": "Learned potentials made this structure. NEP89 quenched the two films, and PET-MAD relaxed them, and then, with every mass set to 25 u, melted the middle of the stack at 5000 K, held it at 3200 K for 4.5 ps, cooled it to 1400 K in 9 ps and then to 100 K, and relaxed it. r²SCAN at 500 eV (PAW, Γ point, dipole correction) then relaxed it for up to 12 steps, towards 0.12 eV/Å. Atoms tagged 0 stayed where the potentials put them, and those tagged 2 moved as one body. The undoped stacks' and crystalline oxides' values were calculated beforehand in the DFT code, with the same PAW files. A threshold shift is the vacuum step of a blank, which is the same stack with a layer of HfO₂, less this stack's.", "check_against_measurements": "This method missed its check: for six elements, differences between mean shifts were 0.32 V off, where 0.25 was allowed and predicting no change gives 0.44. That supports a large change's direction, and not its size. The other quantities are unchecked. No measured shift was compared for Lu.", "limits": "There is no silicon channel, gate metal or fixed charge, and the layer was put at the interface by hand. The potentials have no explicit long-range electrostatics. PET-MAD's energies favour large dipoles more than r²SCAN's do, so it probably exaggerates differences between layers. The slab's free faces can set its gap. The melt's height is fixed by an assumed volume for each oxide, which the added thickness mostly repeats.", "note": "This is one small glass. Its step scatters from glass to glass by 0.6 to 1.2 V, depending on the layer, so only the mean of many is a prediction. A state's shares are as the DFT code divides it among the atoms, and another division would give other shares.", "zero_of_the_shifts": "The blank only adds HfO₂ to HfO₂, which should shift nothing, yet its vacuum step lies 0.26 ± 0.05 V from that of the stack with no layer, for an unknown cause. So the zero of these shifts is unsure by about that much, and those from the blank were mostly more negative than the measured ones. This layer's mean shift is negative from the blank and positive from the stack with no layer, so the calculation doesn't show which way it moves a threshold.", "threshold_shift_of_all_cells_V": {"mean": -0.252, "standard_error": 0.076, "cells": 128, "mean_from_the_stack_with_no_layer": 0.013}, "r2SCAN": {"vacuum_step_hafnia_less_silica_eV": -1.894, "slab_gap_eV": 3.784, "highest_filled_state_shares": {"O": 0.91, "Si": 0.01, "Hf": 0.03, "Lu": 0.05}, "lowest_empty_state_shares": {"O": 0.41, "Si": 0.0, "Hf": 0.59, "Lu": 0.0}, "threshold_shift_V": 0.887, "largest_force_left_eV_per_angstrom": 0.144, "dopants": {"Lu": {"effective_coordination_number": 5.41, "oxygen_bond_angstrom": 2.234, "share_of_its_oxygens_on_Si": 0.6, "share_of_its_oxygens_on_Hf": 0.71}}, "Si_O_Si_bridges": 38, "oxygens_on_one_Si": 20, "O_O_bonds": 0}, "structure_from_the_learned_potentials": {"cell_angstrom": [10.5, 10.5, 29.0], "elements": "O Si O Si O O O O O O Si O Si O O O O Si O Si O O O Si O O Si O O O O Si Si Si O O Si O Si O O O O O O O Si Si Si O Si O Si Si O Si O O O O Si O Si Si O O O O O O Si O O Hf O O Hf Hf Hf Hf O Hf O O Hf O Hf Hf Hf Hf O Hf O O O Hf O O Hf Hf O O O O O O O O O O O Hf Hf O O O O O Hf O Hf Hf O Hf Hf O O O Hf O O O O O O O Hf O O O O O O O Lu Lu O Lu O O Lu Lu Lu O O O O O O O Lu O O Lu", "tags": "01110011101001001010010001100110000011100011000111010000011110111111101121121222211212222111122112211222212212121121222121121112222112111112121111111111111111111111", "positions_angstrom": [[3.092, 1.121, 7.554], [9.82, 10.052, 10.9], [5.336, 5.7, 9.802], [6.795, 9.741, 10.995], [2.183, 6.984, 5.762], [3.866, 6.94, 7.803], [1.726, 2.108, 9.627], [10.139, 8.863, 9.797], [2.67, 9.693, 15.15], [9.058, 6.115, 8.472], [2.057, 0.595, 15.607], [5.565, 9.463, 7.395], [1.804, 0.98, 8.519], [1.874, 7.896, 10.563], [3.583, 2.873, 5.74], [0.832, 9.074, 6.401], [10.149, 3.731, 9.692], [8.568, 6.41, 6.961], [1.874, 9.841, 8.965], [7.041, 9.083, 7.957], [3.903, 4.361, 8.037], [6.871, 9.268, 14.592], [1.005, 6.893, 8.074], [4.42, 4.039, 6.522], [9.868, 6.897, 6.072], [6.49, 5.644, 12.274], [6.925, 2.411, 14.76], [9.535, 0.22, 5.393], [8.294, 2.97, 8.022], [0.627, 2.573, 11.936], [5.864, 8.852, 11.904], [8.001, 0.454, 5.926], [0.483, 0.132, 6.128], [3.167, 1.306, 5.948], [6.786, 10.088, 5.188], [8.024, 4.979, 6.339], [2.295, 6.516, 11.305], [6.098, 2.084, 13.408], [6.675, 2.119, 11.875], [7.524, 7.674, 7.203], [7.779, 2.079, 5.747], [0.487, 0.898, 7.574], [6.915, 9.037, 9.535], [8.711, 7.46, 13.044], [7.997, 10.326, 7.455], [5.934, 3.531, 6.729], [3.774, 6.914, 6.159], [8.842, 4.405, 9.013], [3.069, 3.445, 15.376], [9.707, 6.029, 15.353], [7.532, 3.424, 6.671], [3.51, 6.734, 12.302], [3.947, 5.738, 8.91], [5.308, 9.598, 5.798], [4.627, 8.132, 5.447], [0.841, 7.464, 6.55], [4.285, 0.281, 5.381], [6.316, 0.802, 11.013], [8.336, 9.824, 11.491], [9.946, 1.02, 10.2], [0.308, 2.403, 10.385], [4.343, 5.45, 5.694], [1.118, 8.391, 9.232], [6.309, 4.888, 10.831], [7.785, 4.741, 10.174], [0.968, 6.221, 12.272], [2.844, 4.003, 13.925], [2.755, 5.607, 10.022], [8.275, 2.343, 12.158], [1.712, 0.873, 5.316], [7.955, 8.136, 14.344], [7.023, 4.055, 14.974], [3.732, 3.103, 21.806], [2.84, 7.887, 16.154], [9.32, 8.653, 15.135], [8.932, 8.35, 23.76], [1.536, 4.555, 18.172], [10.229, 3.099, 23.388], [2.318, 8.351, 22.287], [4.981, 3.099, 23.39], [6.452, 10.099, 21.998], [8.81, 10.117, 19.424], [3.39, 9.199, 17.958], [8.981, 6.598, 21.802], [1.406, 9.509, 18.702], [8.932, 1.352, 23.76], [10.229, 6.598, 23.388], [10.23, 10.098, 23.389], [7.566, 1.349, 22.284], [9.728, 7.407, 16.787], [2.478, 8.407, 20.162], [4.346, 3.411, 19.826], [2.895, 6.347, 17.712], [8.981, 10.098, 21.803], [3.683, 8.352, 23.764], [5.66, 5.54, 15.825], [0.671, 1.19, 14.963], [3.682, 4.856, 23.764], [2.316, 4.852, 22.288], [3.514, 6.692, 19.603], [0.185, 10.005, 12.293], [0.873, 4.849, 23.81], [3.682, 1.352, 23.763], [8.932, 4.851, 23.761], [1.204, 6.601, 21.999], [1.7, 3.986, 16.187], [8.982, 3.099, 21.802], [6.126, 8.348, 23.808], [3.146, 3.25, 18.29], [6.454, 3.099, 21.999], [6.144, 1.674, 15.95], [4.98, 10.098, 23.389], [9.893, 1.974, 13.364], [7.806, 8.178, 20.152], [6.125, 1.349, 23.811], [10.335, 8.563, 19.705], [1.203, 3.099, 22.001], [1.204, 10.101, 22.0], [7.567, 4.849, 22.285], [7.708, 1.156, 20.244], [2.316, 1.35, 22.289], [6.632, 6.554, 19.332], [5.976, 3.01, 18.735], [7.566, 8.35, 22.285], [4.617, 9.852, 19.405], [0.334, 6.161, 18.439], [8.462, 1.321, 17.814], [3.732, 10.1, 21.805], [4.98, 6.598, 23.388], [6.452, 6.599, 21.998], [3.732, 6.602, 21.804], [8.401, 6.655, 18.164], [10.366, 3.433, 18.419], [0.874, 8.35, 23.812], [8.384, 1.639, 14.877], [0.098, 0.514, 19.129], [9.542, 6.766, 19.82], [7.871, 5.074, 20.136], [5.912, 6.247, 17.538], [0.874, 1.348, 23.812], [7.078, 6.746, 14.785], [6.125, 4.848, 23.81], [2.447, 4.934, 20.11], [1.571, 7.189, 14.831], [1.107, 5.142, 14.194], [8.112, 2.957, 19.28], [3.206, 1.798, 15.564], [7.417, 10.446, 16.374], [8.679, 9.192, 17.61], [5.051, 5.313, 19.88], [10.387, 1.743, 17.202], [8.335, 5.291, 13.692], [0.27, 8.146, 13.328], [4.45, 3.933, 16.08], [5.906, 3.343, 11.121], [9.912, 3.834, 13.919], [4.395, 6.937, 15.162], [4.026, 1.249, 19.631], [1.708, 0.576, 17.213], [5.844, 10.408, 17.995], [4.702, 1.81, 17.407], [5.166, 7.918, 19.76], [0.975, 8.401, 17.13], [5.28, 7.313, 13.041]]}, "structure_after_r2SCAN": {"cell_angstrom": [10.5, 10.5, 29.0], "elements": "O Si O Si O O O O O O Si O Si O O O O Si O Si O O O Si O O Si O O O O Si Si Si O O Si O Si O O O O O O O Si Si Si O Si O Si Si O Si O O O O Si O Si Si O O O O O O Si O O Hf O O Hf Hf Hf Hf O Hf O O Hf O Hf Hf Hf Hf O Hf O O O Hf O O Hf Hf O O O O O O O O O O O Hf Hf O O O O O Hf O Hf Hf O Hf Hf O O O Hf O O O O O O O Hf O O O O O O O Lu Lu O Lu O O Lu Lu Lu O O O O O O O Lu O O Lu", "tags": "01110011101001001010010001100110000011100011000111010000011110111111101121121222211212222111122112211222212212121121222121121112222112111112121111111111111111111111", "positions_angstrom": [[3.092, 1.121, 7.554], [9.752, 9.945, 10.883], [5.355, 5.777, 9.724], [6.742, 9.744, 10.892], [2.183, 6.984, 5.762], [3.866, 6.94, 7.803], [1.666, 2.061, 9.676], [10.054, 8.923, 9.646], [2.324, 9.041, 14.606], [9.058, 6.115, 8.472], [1.952, 0.022, 15.123], [5.565, 9.463, 7.395], [1.804, 0.98, 8.519], [1.631, 7.807, 10.596], [3.583, 2.873, 5.74], [0.832, 9.074, 6.401], [10.139, 3.739, 9.663], [8.568, 6.41, 6.961], [1.863, 9.82, 8.98], [7.041, 9.083, 7.957], [3.903, 4.361, 8.037], [6.901, 8.585, 14.271], [1.005, 6.893, 8.074], [4.42, 4.039, 6.522], [9.868, 6.897, 6.072], [6.331, 5.508, 12.204], [6.68, 1.801, 14.341], [9.535, 0.22, 5.393], [8.294, 2.97, 8.022], [0.487, 2.767, 11.994], [5.697, 8.972, 11.768], [8.001, 0.454, 5.926], [0.483, 0.132, 6.128], [3.167, 1.306, 5.948], [6.786, 10.088, 5.188], [8.024, 4.979, 6.339], [2.274, 6.46, 11.264], [5.788, 1.708, 12.988], [6.514, 2.101, 11.578], [7.524, 7.674, 7.203], [7.779, 2.079, 5.747], [0.487, 0.898, 7.574], [6.973, 8.92, 9.518], [8.85, 6.927, 12.793], [7.997, 10.326, 7.455], [5.934, 3.531, 6.729], [3.774, 6.914, 6.159], [8.826, 4.413, 8.993], [3.053, 2.862, 14.906], [9.651, 5.402, 15.038], [7.532, 3.424, 6.671], [3.422, 6.919, 12.252], [3.947, 5.738, 8.91], [5.308, 9.598, 5.798], [4.627, 8.132, 5.447], [0.841, 7.464, 6.55], [4.285, 0.281, 5.381], [6.416, 0.818, 10.609], [8.263, 9.806, 11.502], [9.885, 1.058, 10.499], [0.282, 2.461, 10.438], [4.343, 5.45, 5.694], [1.06, 8.379, 9.204], [6.236, 4.855, 10.726], [7.745, 4.715, 10.142], [1.015, 5.901, 12.148], [2.835, 3.589, 13.531], [2.773, 5.585, 10.001], [8.023, 2.572, 12.08], [1.712, 0.873, 5.316], [8.06, 7.481, 14.098], [6.902, 3.42, 14.646], [3.946, 2.422, 21.438], [2.83, 7.305, 15.873], [9.371, 8.114, 14.906], [9.146, 7.668, 23.392], [1.63, 3.954, 17.762], [10.443, 2.417, 23.02], [2.532, 7.669, 21.92], [5.195, 2.417, 23.022], [6.666, 9.417, 21.63], [8.954, 9.373, 19.136], [3.486, 8.658, 17.507], [9.195, 5.916, 21.434], [1.549, 9.008, 18.379], [9.146, 0.67, 23.392], [10.443, 5.916, 23.02], [10.444, 9.416, 23.021], [7.78, 0.667, 21.917], [9.873, 6.752, 16.422], [2.711, 7.792, 19.766], [4.349, 2.728, 19.407], [3.029, 5.752, 17.353], [9.195, 9.416, 21.435], [3.897, 7.67, 23.396], [5.622, 4.948, 15.409], [0.512, 0.649, 14.664], [3.896, 4.174, 23.396], [2.53, 4.17, 21.921], [3.659, 6.013, 19.242], [0.118, 9.8, 12.255], [1.087, 4.168, 23.442], [3.896, 0.67, 23.395], [9.146, 4.169, 23.393], [1.418, 5.919, 21.631], [1.688, 3.297, 15.802], [9.196, 2.418, 21.434], [6.34, 7.666, 23.44], [3.151, 2.576, 17.881], [6.668, 2.417, 21.632], [5.948, 0.982, 15.515], [5.194, 9.416, 23.021], [9.687, 1.469, 13.093], [7.978, 7.485, 19.82], [6.339, 0.667, 23.443], [10.519, 7.936, 19.397], [1.417, 2.418, 21.633], [1.418, 9.419, 21.632], [7.781, 4.167, 21.917], [7.898, 0.491, 19.832], [2.53, 0.669, 21.921], [6.767, 5.84, 18.924], [5.886, 2.172, 18.348], [7.78, 7.668, 21.917], [4.666, 9.189, 19.068], [0.487, 5.612, 18.029], [8.494, 1.024, 17.128], [3.946, 9.419, 21.437], [5.194, 5.917, 23.02], [6.666, 5.917, 21.63], [3.946, 5.92, 21.436], [8.535, 6.061, 17.802], [10.496, 2.918, 18.138], [1.088, 7.668, 23.444], [8.073, 0.91, 14.248], [0.128, -0.078, 18.656], [9.692, 6.124, 19.441], [8.014, 4.399, 19.754], [6.093, 5.316, 17.172], [1.088, 0.667, 23.444], [7.186, 6.137, 14.607], [6.339, 4.166, 23.442], [2.574, 4.269, 19.733], [1.43, 6.47, 14.796], [0.951, 4.468, 13.804], [8.022, 2.282, 18.767], [3.13, 1.19, 14.914], [7.441, 9.919, 16.036], [8.659, 8.655, 17.334], [5.171, 4.596, 19.498], [10.521, 1.28, 16.857], [8.282, 4.608, 13.414], [0.422, 7.8, 13.221], [4.397, 3.322, 15.668], [5.722, 3.319, 10.853], [9.758, 3.091, 14.121], [4.463, 6.549, 14.939], [3.763, 0.491, 19.317], [1.904, 0.06, 16.773], [5.864, 9.85, 17.692], [4.457, 1.022, 16.965], [5.312, 7.236, 19.253], [1.02, 7.933, 16.871], [5.317, 7.331, 12.941]]}, "run_times": ["melt and quench of 2 cells with the learned potential PET-MAD, 64 runs (164 atoms): 2,737 to 4,659 s each on 4 vCPUs (AMD EPYC, Intel Xeon).", "r²SCAN relaxation, 128 runs (164 atoms): 130 to 1,307 s each on 16 vCPUs (AMD EPYC, Intel Xeon).", "HSE06 single point, 4 runs (164 atoms): 473 to 563 s each on 16 vCPUs (AMD EPYC)."]}